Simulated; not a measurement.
{"formula": "C38H34N6O2", "space_group": "P-1", "property": "effective masses", "method": {"name": "r²SCAN+rVV10 without spin–orbit coupling or phonons, as the bare bands' conductivity masses, averaged over each edge's carriers at 300 K", "program": "The DFT code and BoltzTraP2 26.3.1", "known_error": "We have no test on crystals of molecules, whose masses depend strongly on the functional, and whose real carriers often hop as small polarons."}, "notes": ["A carrier's mass is the harmonic mean over directions.", "The distance to the next band is the least at one k-point, among the states within 0.1 eV of the edge.", "Values are capped at 50 mₑ. A heavier mass is only rough, and the interpolation's noise can make it far too light.", "Coordinates of k are in the reciprocal axes of the conventional cell."], "caution": "The crystal's structure or ground state is in some doubt; see the notes after the results.", "structure": {"cell": {"a": 9.214, "b": 9.127, "c": 9.405, "alpha": 103.16, "beta": 90.52, "gamma": 94.2}, "sites": [["C", "2i", 0.0026, 0.3009, 0.2447], ["C", "2i", 0.0089, 0.4578, 0.2807], ["C", "2i", 0.1087, 0.227, 0.3017], ["C", "2i", 0.1139, 0.7948, 0.8553], ["C", "2i", 0.1204, 0.54, 0.3721], ["C", "2i", 0.2081, 0.6442, 0.0137], ["C", "2i", 0.2236, 0.2138, 0.8456], ["C", "2i", 0.2214, 0.3094, 0.3909], ["C", "2i", 0.2274, 0.4663, 0.4263], ["C", "2i", 0.2105, 0.9538, 0.4993], ["C", "2i", 0.3131, 0.5621, 0.0549], ["C", "2i", 0.3481, 0.6864, 0.8176], ["C", "2i", 0.3676, 0.1778, 0.8262], ["C", "2i", 0.3677, 0.0578, 0.0388], ["C", "2i", 0.4347, 0.0872, 0.9132], ["C", "2i", 0.4417, 0.2217, 0.713], ["C", "2i", 0.4309, 0.973, 0.1233], ["C", "2i", 0.4423, 0.5411, 0.9772], ["C", "2i", 0.4558, 0.6049, 0.8546], ["H", "2i", 0.0728, 0.4818, 0.7606], ["H", "2i", 0.0662, 0.8536, 0.9563], ["H", "2i", 0.1025, 0.1043, 0.2756], ["H", "2i", 0.1072, 0.6646, 0.0706], ["H", "2i", 0.1229, 0.6618, 0.4028], ["H", "2i", 0.1678, 0.8775, 0.8021], ["H", "2i", 0.1454, 0.894, 0.402], ["H", "2i", 0.1381, 1.0183, 0.5765], ["H", "2i", 0.2652, 0.1053, 0.0711], ["H", "2i", 0.3049, 0.2525, 0.4339], ["H", "2i", 0.2922, 0.5164, 0.1498], ["H", "2i", 0.2915, 0.0332, 0.4673], ["H", "2i", 0.3153, 0.5306, 0.4959], ["H", "2i", 0.3539, 0.7417, 0.7273], ["H", "2i", 0.3554, 0.8104, 0.5058], ["H", "2i", 0.3768, 0.9541, 0.2203], ["H", "2i", 0.4492, 0.406, 0.2125], ["O", "2i", 0.2776, 0.853, 0.5687], ["N", "2i", 0.1025, 0.2417, 0.8633], ["N", "2i", 0.227, 0.7063, 0.897], ["N", "2i", 0.5083, 0.2601, 0.6211]], "relaxed_in": "r²SCAN+rVV10", "starting_structure": "a measured one from the Crystallography Open Database"}, "values": {"electron_mass_mₑ": 2.8, "electron_masses_by_direction_mₑ": {"at 3° from b": 0.97, "at 3° from the normal to the bc plane": 34, "at 3° from the normal to the ab plane": "over 50"}, "electron_density_of_states_mass_mₑ": 5.3, "effective_density_of_conduction_states_at_300_K_per_cm3": 3e+20, "conduction_bottom_at": "zone-boundary point k = (0.5, 0, −0.5)", "distance_to_the_next_conduction_band_eV": 1.27, "hole_mass_mₑ": 2.1, "hole_masses_by_direction_mₑ": {"along b": 0.73, "at 4° from the normal to the ab plane": 27, "at 2° from the normal to the bc plane": "over 50"}, "hole_density_of_states_mass_mₑ": 5.0, "effective_density_of_valence_states_at_300_K_per_cm3": 2.8e+20, "valence_top_at": "zone-boundary point k = (0, 0, 0.5)", "distance_to_the_next_valence_band_eV": 1.07}, "ground_state": {"method": "r²SCAN+rVV10", "program": "dft", "energy_above_hull_meV_per_atom": 233, "magnetic_order": "none"}, "notes_on_the_results": {"notes": ["Electrons, whose edge lies at the zone-boundary point k = (0.5, 0, −0.5): 0.97 mₑ at 3° from b, 33.8 at 3° from the normal to the bc plane and 390 at 3° from the normal to the ab plane, with a harmonic mean of 2.83. Their density-of-states mass, with all bands and valleys, is 5.28 mₑ. At the edge's own wavevector, the next band lies 1.54 eV higher. Among the states within 0.1 eV of the edge, that vertical distance falls to about 1.27 eV.", "The valence band comes within 0.02 eV of its top at the zone-boundary point k = (0.5, 0, −0.5) too.", "Holes, whose edge lies at the zone-boundary point k = (0, 0, 0.5): 0.73 mₑ along b, 27.4 at 4° from the normal to the ab plane and 67 at 2° from the normal to the bc plane, with a harmonic mean of 2.11. Their band comes within 0.02 eV of that edge at the zone-boundary point k = (0.5, 0, −0.5), where the gap counts as direct. Their density-of-states mass, with all bands and valleys, is 4.95 mₑ. At the edge's own wavevector, the next band lies 1.23 eV lower. Among the states within 0.1 eV of the edge, that vertical distance falls to about 1.07 eV.", "The remaining notes are on the crystal's structure and ground state.", "Its volume ends 5% smaller than in the measured structure from which it began. The calculation leaves out thermal and zero-point expansion.", "In our tests on crystals of molecules, so narrow a gap in r²SCAN+rVV10 was typically 25 to 40% narrower than HSE06's, which may itself be too narrow."]}, "run_times": {"this_property": ["r²SCAN+rVV10 single point with band energies, 6 runs (80 atoms, 36 k-points): from 56 s (bands at 42 k-points) to 2.8 min (bands at 320 k-points) on 16 vCPUs (Intel Xeon), summing to 9.2 min.", "BoltzTraP2, band interpolation and Boltzmann transport (80 atoms, 2 bands, 566 irreducible k-points): 5 s on 4 vCPUs (AMD EPYC).", "Together these used 2.5 vCPU-hours."]}}